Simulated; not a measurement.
{"formula": "CaBiO2(NO3)", "space_group": "Imm2", "property": "band gap", "method": {"name": "HSE06, without phonons or spin–orbit coupling, but for the values that name the coupling", "program": "dft", "known_error": "In our tests on 56 compounds of Tl, Pb or Bi, HSE06 without spin–orbit coupling missed the measured gap by 0.5 eV on average, and was usually too wide."}, "notes": ["HSE06's band edges were sought on its k-mesh, at points where the ground state's bands lie at or near their edges, and where its own levels pointed to a narrower gap. So a place that symmetry doesn't fix is usually taken from those bands, and is only rough.", "The change that spin–orbit coupling makes to the gap is from HSE06 made self-consistent with it.", "In our tests on 16 gaps under 4 eV, HSE06 with the coupling was 0.2 eV narrower than measured on average, and it can be 1 eV narrower in an ionic crystal.", "Coordinates of k are in the reciprocal axes of the conventional cell."], "structure": {"cell": {"a": 3.641, "b": 4.434, "c": 14.381}, "sites": [["Ca", "2a", 0, 0, 0], ["Bi", "2a", 0, 0, 0.3545], ["N", "2a", 0, 0, 0.6715], ["O", "2a", 0, 0, 0.5828], ["O", "2b", 0, 0.5, 0.4095], ["O", "2b", 0, 0.5, 0.9381], ["O", "4d", 0, 0.2426, 0.7134]], "relaxed_in": "r²SCAN+rVV10", "starting_structure": "a calculated one from the Alexandria database"}, "values": {"band_gap_eV": 3.7, "gap_type": "indirect", "valence_top_at": "near k = (0, 0.4, 0)", "conduction_bottom_at": "near k = (0.27, 0, 1)", "least_direct_gap_eV": 3.81, "least_direct_gap_at": "near k = (0.33, 0, 1)", "band_gap_with_spin_orbit_eV": 3.44, "least_direct_gap_with_spin_orbit_eV": 3.66}, "ground_state": {"method": "r²SCAN+rVV10", "program": "dft", "energy_above_hull_meV_per_atom": 119, "band_gap_eV": 2.79, "band_gap_with_spin_orbit_eV": 2.63, "magnetic_order": "none"}, "run_times": {"this_property": ["HSE06 single point with band energies, 2 runs (8 atoms): 9 s (40 k-points, bands at 4 k-points) and 18 s (100 k-points, bands at 7 k-points) on 16 vCPUs (AMD EPYC).", "HSE06+SOC single point with band energies (8 atoms, 40 k-points, bands at 4 k-points): 56 s on 16 vCPUs (AMD EPYC).", "Together these used 22 vCPU-minutes."]}}